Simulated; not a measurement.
{"formula": "GdZnSn2", "space_group": "P4/nmm", "property": "Raman spectrum", "method": {"name": "harmonic modes at Γ, from force constants by displacements in r²SCAN", "program": "The DFT code, with our own scripts for the modes and their symmetries", "known_error": "In our tests on 8 metals, half of 23 measured Raman lines were met within 2.1%, but three were 13 to 15% off."}, "notes": ["The lines' areas aren't calculated.", "The magnetic order has less symmetry than the atoms, and the modes are averaged over its domains, so any splitting that it causes is left out.", "Scattering by magnons is left out.", "The k-points can move a metal's low modes far: in our tests a denser mesh raised one by half in one metal, and made a large imaginary one real in another.", "The values leave out spin–orbit coupling.", "The remaining notes are on the crystal's structure and ground state.", "r²SCAN puts grey tin, the reference for Sn, about 0.1 eV per atom too far below white tin, the metal (against the real difference in Mehl et al., arXiv:2010.07168). So a metal's formation energy can be about 0.1 eV too high for each Sn atom, as our fit to measured intermetallics also finds, with a wide scatter. That changes its energy above the hull only where elemental Sn is a competing phase.", "r²SCAN can choose the wrong magnetic order in a metal."], "caution": "Some of these results are doubtful; see the notes after them.", "structure": {"origin_choice": 2, "cell": {"a": 4.356, "c": 9.943}, "sites": [["Gd", "2c", 0.25, 0.25, 0.2481], ["Zn", "2a", 0.75, 0.25, 0], ["Sn", "2b", 0.75, 0.25, 0.5], ["Sn", "2c", 0.25, 0.25, 0.825]], "relaxed_in": "r²SCAN", "starting_structure": "a calculated one from the Open Quantum Materials Database"}, "values": {"lines_allowed_by_symmetry": 8, "strongest_line_cm-1": null, "strongest_line_percent_of_area": null, "strongest_line_efficiency_1e-9_per_cm_per_sr": null, "total_efficiency_1e-9_per_cm_per_sr": null, "lines": [{"frequency_cm-1": 49, "symmetry": "Eg", "kinetic_energy_and_motion": "Sn 48%, Gd 30%, Zn 22%"}, {"frequency_cm-1": 76, "symmetry": "B1g", "kinetic_energy_and_motion": "Sn 100%"}, {"frequency_cm-1": 97, "symmetry": "A1g", "kinetic_energy_and_motion": "Gd 55%, Sn 45%"}, {"frequency_cm-1": 101, "symmetry": "Eg", "kinetic_energy_and_motion": "Zn 46%, Gd 46%"}, {"frequency_cm-1": 102, "symmetry": "A1g", "kinetic_energy_and_motion": "Sn 55%, Gd 45%"}, {"frequency_cm-1": 117, "symmetry": "Eg", "kinetic_energy_and_motion": "Sn 93%"}, {"frequency_cm-1": 136, "symmetry": "B1g", "kinetic_energy_and_motion": "Zn 100%"}, {"frequency_cm-1": 168, "symmetry": "Eg", "kinetic_energy_and_motion": "Sn 51%, Zn 30%, Gd 19%"}], "optical_modes_by_where_symmetry_allows_them": {"Raman": "2A1g + 2B1g + 4Eg", "infrared": "3A2u + 3Eu"}}, "ground_state": {"method": "r²SCAN", "program": "dft", "energy_above_hull_meV_per_atom": 23, "magnetic_order": "antiferromagnetic"}, "notes_on_the_results": {"notes": ["In r²SCAN the crystal has no gap, so any laser would be in resonance.", "A separate calculation of its harmonic spectrum, by frozen waves, found no imaginary mode at its own wavevectors."]}, "run_times": {"this_property": ["r²SCAN finite-difference Γ-point phonons with their ground state (16 atoms, 240 k-points, spin-polarised): 60 min on 16 vCPUs (Intel Xeon)."]}}